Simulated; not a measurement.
{"formula": "La5Si3O13", "space_group": "P6_3/m", "property": "electric field gradients and quadrupole couplings", "method": {"name": "r²SCAN", "program": "dft", "known_error": "In our tests on 74 crystals, none a known magnet or with a U, 83 quadrupole couplings lay typically 10% from the measured ones, but small ones can be far off, and in four salts with nearly degenerate d orbitals Fe's Mössbauer splittings were mostly 1.6 to 3 times too large."}, "notes": ["The gradients are for atoms at rest. Vzz is the tensor's principal value of largest size. A coupling is the size of eQVzz/h, for the isotope's tabulated quadrupole moment Q (Stone, IAEA, INDC(NDS)-0833, 2021). A site's number counts its element's sites in the structure's order.", "The gradients are those of the magnetic state, whose order, uneven filling of the orbitals or slight distortion can give a site a gradient or an asymmetry that the structure's symmetry forbids. Where it makes a site's atoms differ, the largest is given. An NQR line leaves out the hyperfine field of that order, which would split it.", "The remaining notes are on the crystal's structure and ground state.", "r²SCAN can choose the wrong magnetic order, or give one to a crystal that really has none."], "caution": "The crystal's structure or ground state is in some doubt; see the notes after the results.", "values": {"sites": {"La1": {"Vzz_1e21_V_per_m2": -16.5, "asymmetry": 0.0, "Vzz_axis": "along c", "isotope": "139La", "quadrupole_coupling_size_MHz": 82.1, "highest_NQR_line_MHz": 17.6}, "La2": {"Vzz_1e21_V_per_m2": 8.11, "asymmetry": 0.02, "Vzz_axis": "at right angles to c", "isotope": "139La", "quadrupole_coupling_size_MHz": 40.4, "highest_NQR_line_MHz": 8.65}, "Si": {"Vzz_1e21_V_per_m2": -0.74, "asymmetry": 0.66}, "O1": {"Vzz_1e21_V_per_m2": 0.97, "asymmetry": 0.0, "isotope": "17O", "quadrupole_coupling_size_MHz": 0.603, "highest_NQR_line_MHz": 0.181}, "O2": {"Vzz_1e21_V_per_m2": 3.86, "asymmetry": 0.53, "isotope": "17O", "quadrupole_coupling_size_MHz": 2.39, "highest_NQR_line_MHz": 0.683}, "O3": {"Vzz_1e21_V_per_m2": 3.26, "asymmetry": 0.05, "isotope": "17O", "quadrupole_coupling_size_MHz": 2.02, "highest_NQR_line_MHz": 0.605}, "O4": {"Vzz_1e21_V_per_m2": 3.1, "asymmetry": 0.61, "isotope": "17O", "quadrupole_coupling_size_MHz": 1.92, "highest_NQR_line_MHz": 0.542}}}, "structure": {"cell": {"a": 9.787, "c": 7.215}, "sites": [["La", "4f", "1/3", "2/3", 0.0085], ["La", "6h", 0.0118, 0.2435, 0.25], ["Si", "6h", 0.4, 0.3676, 0.25], ["O", "2a", 0, 0, 0.25], ["O", "6h", 0.1585, 0.6822, 0.25], ["O", "6h", 0.5298, 0.122, 0.25], ["O", "12i", 0.093, 0.344, 0.5693]], "relaxed_in": "r²SCAN", "starting_structure": "a calculated one from the Materials Project"}, "ground_state": {"method": "r²SCAN", "program": "dft", "energy_above_hull_meV_per_atom": 49, "magnetic_order": "antiferromagnetic"}, "notes_on_the_results": {"notes": ["The remaining notes are on the crystal's structure and ground state.", "In r²SCAN, a gap as narrow as this crystal's is often half the real one, or less."]}, "run_times": {"this_property": ["r²SCAN single point with electric field gradients (42 atoms, 80 k-points, spin-polarised): 48 s on 16 vCPUs (AMD EPYC)."]}}